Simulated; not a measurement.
{"formula": "YFeC2", "space_group": "Cc", "property": "altermagnetism and spin splitting", "method": {"name": "r²SCAN", "program": "The DFT code and BoltzTraP2 26.3.1", "known_error": "Its classing of a given order agreed with a second analysis for all 137 antiferromagnets in our tests, and r²SCAN overstated the largest splitting by 40% in the one metal that we set against photoemission (Yang et al., arXiv:2405.12575)."}, "notes": ["The remaining notes are on the crystal's structure and ground state.", "r²SCAN puts the magnetic metals Cr, Fe and Co too low in energy beside many of their compounds, so one that has been made can seem unstable, most of all where that element is among its competing phases.", "r²SCAN can give a metal moments that are too large, or that the real one lacks, and can choose the wrong order."], "values": {"is_altermagnet": true, "largest_spin_moment_within_a_sphere_μB": 1.55, "wave_type": "d", "mean_splitting_in_the_top_1_eV_of_filled_states_eV": 0.18, "mean_splitting_in_the_bottom_1_eV_of_empty_states_eV": 0.22, "largest_splitting_in_those_filled_states_eV": 0.729, "largest_spin_polarisation_of_a_current_percent": 14, "is_clearly_below_other_sorts_of_order": null, "best_other_order_less_best_altermagnet_meV_per_magnetic_atom": 6.0}, "structure": {"cell": {"a": 5.218, "b": 5.221, "c": 7.378, "beta": 101.25}, "sites": [["Y", "4a", 0, 0.0734, 0], ["Fe", "4a", 0.0432, 0.4407, 0.7063], ["C", "4a", 0.3185, 0.1917, 0.7846], ["C", "4a", 0.4727, 0.073, 0.9406]], "relaxed_in": "r²SCAN", "starting_structure": "a calculated one from the Alexandria database"}, "ground_state": {"method": "r²SCAN", "program": "dft", "energy_above_hull_meV_per_atom": 23, "magnetic_order": "antiferromagnetic"}, "notes_on_the_results": {"notes": ["In the calculated order, spins are parallel out to 3.69 Å, and opposed in all of the Fe–Fe pairs at 3.74 Å and in all at 4.54 Å. The real crystal's pattern can be another.", "It is an altermagnet, of d-wave type. No translation or inversion takes one spin's atoms to the other's, but a glide reflection does. So the two spins' bands are split, with a sign that changes across two surfaces through Γ. Of the orders that were searched, the best that isn't an altermagnet lies 6 meV per Fe higher. An order that alternates from cell to cell is no altermagnet. For each of the 5 distinct ways to double the cell, the one that is most like this order was also run, with no atom moved from this order's own relaxed structure. The lowest of those, which alternates across the (001) planes, lies 44 meV per Fe higher. The energy that is given for the best other order counts the lowest of the doubled cells too.", "The splittings leave out spin–orbit coupling, and are between each band and the same band of the other spin at its k-point. A mean splitting is over a mesh of 1,009 k-points that is skewed to keep off the planes where symmetry allows no splitting. The largest splitting found in the top 1 eV of the filled states is 0.73 eV, between −0.01 and +0.72 eV from the Fermi level, at a point near k = (0.32, 0.22, −0.08). Bands are paired in order of energy, which understates a splitting where they cross. By BoltzTraP2, at 300 K and with one relaxation time for both spins, a current is polarised by up to 14%, one way roughly along [1 1 0] and the other way roughly along [1 −1 0]. Here k is in the reciprocal axes of the conventional cell."]}, "run_times": {"this_property": ["r²SCAN single point with band energies (8 atoms, 960 k-points, bands at 504 k-points, spin-polarised): 85 s on 16 vCPUs (Intel Xeon).", "BoltzTraP2, band interpolation and Boltzmann transport for one spin (8 atoms, 3 bands, 1,136 irreducible k-points): 9 s on 16 vCPUs (AMD EPYC).", "r²SCAN single point, 6 runs (spin-polarised): from 10 s to 42 s (both of those: 16 atoms, 192 k-points) on 16 vCPUs, summing to 2.4 min.", "Together these used 63 vCPU-minutes."]}}